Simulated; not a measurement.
{"formula": "RuP2", "space_group": "Pnnm", "property": "relaxed structure and ground state", "method": {"name": "PBEsol", "program": "VASP 6.6.1", "in_general": "The crystal is relaxed with density functional theory in VASP, a plane-wave PAW code, using PBEsol, a GGA functional, with spin. DFT starts from a learned potential's guess (PET-MAD or PET-OMat) where that lies near the starting structure, and from the starting structure too where the guess goes far. A few collinear magnetic orders are tried wherever a moment survives, and the relaxation keeps the starting symmetry unless such an order lowers it. All this is at 0 K, for perfectly ordered crystals, without zero-point energy, spin–orbit coupling, a Hubbard U or long-range dispersion forces. VASP gives the energies, forces and stresses, and our own optimiser moves the atoms and the cell, with the stress corrected for the finite cutoff."}, "structure": {"cell": {"a": 5.104, "b": 5.869, "c": 2.861}, "sites": [["Ru", "2a", 0, 0, 0], ["P", "4g", 0.1624, 0.3719, 0]], "relaxed_in": "PBEsol", "starting_structure": "a measured one from the Crystallography Open Database", "before_relaxation": {"space_group": "Pnnm", "cell": {"a": 5.117, "b": 5.892, "c": 2.871}, "sites": [["Ru", "2a", 0, 0, 0], ["P", "4g", 0.1617, 0.3727, 0]]}}, "values": {"volume_Å3_per_atom": 14.29, "density_g_per_cm3": 6.32, "formation_energy_eV_per_atom": -0.701, "band_gap_eV": 0.47, "least_direct_gap_eV": 0.98, "magnetic_order": "none"}, "measured": ["Measured at an unlisted temperature: a = 5.117 Å, b = 5.892 Å and c = 2.871 Å (Acta Chemica Scandinavica A 31, 253, 1977; COD 9009913). The relaxed volume is 1.0% smaller. In the measured cell, the relaxed fractional coordinates put every atom within 0.01 Å of its measured place."], "notes_on_the_results": {"notes": ["Relaxed RuP₂: space group Pnnm, 6 atoms in the primitive cell, 14.29 Å³ per atom, 6.32 g/cm³", "Neighbours: Ru has 6 P (2 at 2.33 and 4 at 2.36 Å) and 2 Ru at 2.86 Å [RuP₆ octahedron, angles 75 to 105°]. P has 1 P at 2.24 Å and 3 Ru (1 at 2.33 and 2 at 2.36 Å).", "Formation energy: −0.701 eV per atom, from hcp Ru (space group P6_3/mmc) and black P (space group Cmce; measured enthalpies start from red P or else from white P, which lies higher).", "Magnetism: no moments survive from a start with parallel spins.", "Band gap (PBEsol): 0.47 eV, indirect, from the zone-boundary point k = (0, 0.5, 0.5) to a point near k = (0, 0, 0.22). The least direct gap is 0.98 eV, at a point near k = (0, 0.26, 0.24). Here k is in the reciprocal axes of the conventional cell."]}, "run_times": {"this_calculation": ["VASP, PBEsol single point, 3 runs (6 atoms): from 13 s (60 k-points, spin-polarised, light settings) to 16 s (240 k-points) on 16 vCPUs, summing to 44 s.", "The learned potential PET-OMat, finite-difference Hessian to precondition DFT's relaxation (6 atoms): 11 s on 4 vCPUs (AMD EPYC).", "VASP, PBEsol relaxation (6 atoms, 108 k-points, 4 steps): 54 s on 16 vCPUs (AMD EPYC).", "VASP, PBEsol single point with band energies (6 atoms, 240 k-points, bands at 308 k-points): 61 s on 16 vCPUs (AMD EPYC).", "Together these used 43 vCPU-minutes."]}}